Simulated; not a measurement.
{"formula": "NaMgH3", "space_group": "Pnma", "property": "lattice thermal conductivity", "of": {"temperature_K": 300}, "method": {"name": "the phonons' Boltzmann equation with three-phonon, four-phonon and isotope scattering, and wave-like tunnelling between branches, on forces from r²SCAN", "program": "The DFT code, phono3py 4.13 and FourPhonon 1.3, with our own scripts for the force constants", "known_error": "In our test of r²SCAN near 300 K on 44 crystals that are bonded in three dimensions, it lay typically 13% above single crystals' measured values and 50% above polycrystals', and one in ten was off by a factor of 2. None of those was a metal or a magnet, or held hydrogen."}, "notes": ["The conductivity is a mean over directions, for the perfect lattice as it is at 0 K, whether or not that survives to this temperature.", "The force constants were fitted to the forces in 70 randomly displaced supercells, with Born charges found by perturbation theory with r²SCAN.", "The strongest bonds set the cubic forces' share, which says little of a loosely held atom.", "The carriers' medians are weighted by the heat that each mode carries, and that of the free path needn't be the product of the other two. These medians follow whichever modes still carry the heat, so more scattering can raise them.", "Branches are counted from the lowest at each wavevector.", "The phonons' mesh has 315 wavevectors, and a listed mode's share of the heat is that of all its equivalent wavevectors together. The modes nearest Γ also stand for the longer waves that the mesh misses, so their shares, and those of the lowest frequencies, depend on the mesh.", "Tunnelling between branches is in the conductivity, and is left out of the shares of the heat and of the medians.", "Hydrogen's zero-point motion is large, and its effect on the force constants is left out. In our test, r²SCAN gave LiH 1.5 times its measured conductivity, and NaH 3 times a pressed pellet's.", "Wavevectors q are in the reciprocal axes of the conventional cell.", "The remaining notes are on the crystal's structure and ground state.", "The gap in r²SCAN is typically 20 to 30% too narrow, by our tests."], "values": {"conductivity_W_per_m_K": 6.0, "conductivity_by_axis_W_per_m_K": {"a": 6.2, "b": 6.2, "c": 5.6}, "isotopically_pure_conductivity_W_per_m_K": 6.1, "conductivity_in_100_nm_grains_W_per_m_K": 4.1, "conductivity_by_axis_within_one_100_nm_grain_W_per_m_K": {"a": 4.3, "b": 4.2, "c": 3.9}, "frequency_below_which_heat_is_carried_in_100_nm_grains_cm-1": {"50%": 92, "90%": 430}, "percent_of_heat_by_the_lowest_three_branches_in_100_nm_grains": 59, "lattice_thermal_diffusivity_mm2_per_s": 2.9, "isochoric_heat_capacity_MJ_per_m3_K": 2.09, "heat_carriers": {"median_free_path_nm": 46, "median_speed_km_per_s": 4.0, "median_lifetime_ps": 8.7, "percent_of_heat_capacity_that_carries_half_the_heat": 0.61}, "frequency_below_which_heat_is_carried_cm-1": {"50%": 76, "90%": 258}, "percent_of_heat_by_frequency_cm-1": {"0 to 50": 17, "50 to 100": 49, "100 to 150": 9, "150 to 200": 5, "200 to 250": 9, "250 to 300": 4, "300 to 350": 0, "350 to 400": 0, "400 to 450": 1, "450 to 500": 1, "over 500": 5}, "percent_of_heat_by_branch": {"1": 23, "2": 21, "3": 28, "4": 1, "5": 1, "6": 0, "7 to 60": 26}, "modes_that_carry_the_most_heat": [{"branch": 3, "at": "q = (0, 1/5, 0)", "equivalent_wavevectors": 2, "frequency_cm-1": 60, "speed_km_per_s": 6.6, "lifetime_ps": 28, "percent_of_heat": 5.3}, {"branch": 3, "at": "q = (1/7, 0, 1/9)", "equivalent_wavevectors": 4, "frequency_cm-1": 76, "speed_km_per_s": 6.3, "lifetime_ps": 17, "percent_of_heat": 4.7}, {"branch": 3, "at": "q = (0, 0, 1/9)", "equivalent_wavevectors": 2, "frequency_cm-1": 50, "speed_km_per_s": 7.0, "lifetime_ps": 28, "percent_of_heat": 4.3}, {"branch": 3, "at": "q = (1/7, 0, 0)", "equivalent_wavevectors": 2, "frequency_cm-1": 62, "speed_km_per_s": 6.6, "lifetime_ps": 22, "percent_of_heat": 4.2}, {"branch": 3, "at": "q = (1/7, 1/5, 0)", "equivalent_wavevectors": 4, "frequency_cm-1": 91, "speed_km_per_s": 6.6, "lifetime_ps": 9.0, "percent_of_heat": 2.8}, {"branch": 3, "at": "q = (0, 1/5, 1/9)", "equivalent_wavevectors": 4, "frequency_cm-1": 81, "speed_km_per_s": 6.7, "lifetime_ps": 8.6, "percent_of_heat": 2.6}, {"branch": 1, "at": "q = (0, 1/5, 1/9)", "equivalent_wavevectors": 4, "frequency_cm-1": 46, "speed_km_per_s": 3.7, "lifetime_ps": 26, "percent_of_heat": 2.5}, {"branch": 3, "at": "q = (1/7, 1/5, 1/9)", "equivalent_wavevectors": 8, "frequency_cm-1": 101, "speed_km_per_s": 6.2, "lifetime_ps": 5.3, "percent_of_heat": 2.5}], "heat_capacity_weighted_anharmonic_linewidth_percent_of_frequency": 3.7, "cubic_forces_at_classical_thermal_displacements_percent_of_harmonic": 20, "four_phonon_percent_of_heat_carrying_phonons_scattering": 13, "tunnelling_percent_of_conductivity": 8}, "structure": {"cell": {"a": 5.415, "b": 7.604, "c": 5.333}, "sites": [["Na", "4c", 0.0317, 0.25, 0.5061], ["Mg", "4a", 0, 0, 0], ["H", "4c", -0.0245, 0.25, 0.08], ["H", "8d", 0.2075, 0.5418, 0.2938]], "relaxed_in": "r²SCAN", "starting_structure": "a measured one from the Crystallography Open Database"}, "ground_state": {"method": "r²SCAN", "program": "dft", "energy_above_hull_meV_per_atom": 0, "magnetic_order": "none"}, "notes_on_the_results": {"notes": ["The conductivity would be 16% higher without four-phonon scattering, and unchanged in the relaxation-time approximation.", "Our own correction for the longest sound waves, which phono3py's mesh samples poorly, gives 18% of the conductivity.", "The grains' walls are taken to scatter every phonon. The conductivity in grains includes 0.49 W/(m K) of tunnelling, which was calculated again with the walls' scattering added to the modes' widths. The values by axis within one grain include tunnelling.", "Tunnelling isn't calculated again for the mean values without four-phonon scattering and with one isotope of each element, but is held at 0.49 W/(m K).", "By the fitted force constants, the lowest optical mode at Γ is 116 cm⁻¹, moving the atoms mostly along a, with 85% of its kinetic energy on Na and 14% on Mg; and the lowest mode of the waves that double the cell, at q = (0, 1/2, 0), is 94 cm⁻¹, moving the atoms mostly along a, with 67% of its kinetic energy on Na and 31% on Mg. A mode can be low because its atoms are heavy, so these shares needn't show which atom is held most loosely.", "A separate calculation of its harmonic spectrum, by frozen waves, found no imaginary mode at its own wavevectors."]}, "run_times": {"this_property": ["Drawing of randomly displaced supercells: 2 s on 4 vCPUs (AMD EPYC).", "r²SCAN single point, 74 runs: from 7 s (60 atoms, 12 k-points) to 27 s (100 atoms, 18 k-points) on 16 vCPUs, summing to 16 min.", "r²SCAN DFPT permittivity and Born charges with their ground state (20 atoms, 36 k-points, further k-points of its own for the field's response): 9 s on 16 vCPUs (AMD EPYC).", "phono3py and FourPhonon, phonon Boltzmann transport with three-phonon scattering and randomly sampled four-phonon processes, after a fit of force constants to given forces (20 atoms, 315 three-phonon q-points): 4.7 min on 16 vCPUs (Intel Xeon).", "Together these used 5.5 vCPU-hours."]}}